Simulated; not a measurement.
{"formula": "KFeAsF6", "space_group": "C2", "property": "magnetic ordering temperature, exchange couplings and magnons", "method": {"name": "r²SCAN+U (U = 2.5 eV on Fe) fit to collinear orders' energies, with a classical Monte Carlo", "program": "The DFT code and UppASD 6.0.2", "known_error": "On oxides and fluorides with a U it was mostly too low, and came within a quarter of the measured ordering temperature for 7 of 9 in our first test but only 1 of 11 in a second, where it gave 0.1 to 2 times the measured one, and it was far too high for a ferromagnetic iodide."}, "notes": ["These values belong to the calculated collinear order, which may well not be the real one, and another order would have others.", "The couplings are from the energies of collinear orders, with the relaxed crystal held. 20 runs were made, in cells of up to 36 atoms. The k-meshes have 18 to 45 points.", "The model leaves out anisotropy, which can hold a collinear order against a small gain.", "The Curie–Weiss temperature is much rougher than an ordering temperature, and can have the wrong sign where couplings compete.", "A coupling's neighbours are the number of such pairs that an atom of its first site has, on average.", "With the same couplings, quantum spins S would have mean-field and Curie–Weiss temperatures (S + 1)/S times as large as these classical ones.", "With a U the couplings and magnons may still be too strong. Classical spins order too low, which can hide that in the temperature.", "The remaining notes are on the crystal's structure and ground state.", "In our tests on five chlorides and bromides, the gap in r²SCAN with a U was up to 1.5 eV too narrow. We have tested no fluoride, whose gap may be several eV too narrow.", "r²SCAN+U can choose the wrong magnetic order, or give one to a crystal that really has none."], "caution": "Some of these results are doubtful; see the notes after them.", "structure": {"cell": {"a": 5.924, "b": 9.185, "c": 5.454, "beta": 90.58}, "sites": [["K", "2a", 0, 0, 0], ["Fe", "2b", 0, 0.3233, 0.5], ["As", "2b", 0, 0.6764, 0.5], ["F", "4c", 0.1066, 0.5307, 0.3073], ["F", "4c", 0.2076, 0.16, 0.323], ["F", "4c", 0.2682, 0.8163, 0.2517]], "relaxed_in": "r²SCAN+U (U = 2.5 eV on Fe)", "starting_structure": "a calculated one from the Alexandria database"}, "values": {"curie_temperature_K": null, "mean_field_temperature_K": null, "curie_weiss_temperature_K": -0.43, "model_keeps_the_order": false, "magnon_bandwidth_meV": null, "mean_spins_with_what_they_induce_μB": {"Fe": 4.0}, "chief_couplings": [{"pair": "Fe–Fe", "distance_Å": 5.46, "neighbours": 4, "J_meV": -0.02}, {"pair": "Fe–Fe", "distance_Å": 5.46, "neighbours": 2, "J_meV": -0.01}, {"pair": "Fe–Fe", "distance_Å": 5.92, "neighbours": 2, "J_meV": -0.01}, {"pair": "Fe–Fe", "distance_Å": 7.7, "neighbours": 4, "J_meV": 0.0}, {"pair": "Fe–Fe", "distance_Å": 7.74, "neighbours": 4, "J_meV": 0.0}, {"pair": "Fe–Fe", "distance_Å": 8.01, "neighbours": 2, "J_meV": 0.0}]}, "ground_state": {"method": "r²SCAN+U", "program": "dft", "energy_above_hull_meV_per_atom": 119, "magnetic_order": "ferromagnetic", "kind_of_order_is_decided_in_this_method": false}, "notes_on_the_results": {"notes": ["They are fitted to E = −Σ J e·e over pairs of unit vectors, so a positive J favours parallel spins. There are 7 couplings, out to 8.1 Å, which take in those of longer bonds. Of the couplings, 1 is too small to tell from none, and taken as none. The fit misses the energies by 0.00 meV per spin, where those energies span 0.09 meV per spin. One of the orders lies 0.09 meV per spin below the calculated order.", "All of one atom's couplings add up to: Fe −0.11 meV.", "Cooled in UppASD, the model ends in a spiral with a period of about 7.0 Å, 0.09 meV per spin below this order. In that state the Fe–Fe pairs at 5.46 Å that are parallel in this order have a mean cosine of −0.91, and the Fe–Fe pairs at 5.92 Å that are parallel in this order have a mean cosine of +0.50.", "In a classical Monte Carlo (UppASD) the cooled state orders at 0.13 K, against 0.24 K in mean field. Since that state isn't the collinear order that was calculated, neither of its temperatures is given as a value.", "The remaining notes are on the crystal's structure and ground state.", "The magnetic order is undecided, since the lowest states are too close to rank with confidence."]}, "run_times": {"this_property": ["r²SCAN+U single point, 6 runs (18 atoms, spin-polarised): from 12 s (32 k-points) to 21 s (36 k-points) on 4 vCPUs (AMD EPYC), summing to 96 s.", "r²SCAN+U single point, 14 runs (spin-polarised): from 12 s to 40 s (both of those: 36 atoms, 18 k-points) on 16 vCPUs, summing to 6.2 min.", "UppASD, classical Heisenberg Monte Carlo temperature scan with the model's ground state (1 spin and 9 couplings per cell, supercells of some thousands of spins): 32 s on 16 vCPUs (AMD EPYC).", "Together these used 1.9 vCPU-hours."]}}